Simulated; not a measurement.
{"formula": "Cs5H4Br", "space_group": "C2/m", "property": "effective masses", "method": {"name": "r²SCAN+rVV10 without spin–orbit coupling or phonons, as the bare bands' conductivity masses, averaged over each edge's carriers at 300 K", "program": "The DFT code and BoltzTraP2 26.3.1", "known_error": "In our tests against HSE06 with spin–orbit coupling, r²SCAN's mean masses were 8% off for the electrons of 12 semiconductors and 13% off for the holes of nine, which were mostly too light."}, "notes": ["A carrier's mass is the harmonic mean over directions.", "The distance to the next band is the least at one k-point, among the states within 0.1 eV of the edge.", "Coordinates of k are in the reciprocal axes of the conventional cell.", "The remaining notes are on the crystal's structure and ground state.", "The gap in r²SCAN+rVV10 is typically 20 to 30% too narrow, by our tests."], "values": {"electron_mass_mₑ": 1.0, "electron_masses_by_direction_mₑ": {"along b": 0.62, "at 4° from a": 1.0, "at 4° from the normal to the ab plane": 2.9}, "electron_density_of_states_mass_mₑ": 2.1, "effective_density_of_conduction_states_at_300_K_per_cm3": 7.9e+19, "conduction_bottom_at": "zone-boundary point k = (1, 0, −0.5)", "distance_to_the_next_conduction_band_eV": 0.23, "hole_mass_mₑ": 2.0, "hole_masses_by_direction_mₑ": {"along b": 1.2, "at 2° from c": 2.2, "at 2° from the normal to the bc plane": 4.6}, "hole_density_of_states_mass_mₑ": 4.6, "effective_density_of_valence_states_at_300_K_per_cm3": 2.5e+20, "valence_top_at": "zone-boundary point k = (0.5, 0.5, −0.5)", "distance_to_the_next_valence_band_eV": 0.09}, "structure": {"cell": {"a": 15.195, "b": 4.596, "c": 11.331, "beta": 119.22}, "sites": [["Cs", "2a", 0, 0, 0], ["Cs", "4i", 0.2076, 0, 0.822], ["Cs", "4i", 0.3844, 0, 0.6173], ["H", "4i", 0.2039, 0, 0.2872], ["H", "4i", 0.4072, 0, 0.1013], ["Br", "2c", 0, 0, 0.5]], "relaxed_in": "r²SCAN+rVV10", "starting_structure": "a calculated one from the Alexandria database"}, "ground_state": {"method": "r²SCAN+rVV10", "program": "dft", "energy_above_hull_meV_per_atom": 31, "magnetic_order": "none"}, "run_times": {"this_property": ["r²SCAN+rVV10 single point with band energies, 6 runs (10 atoms, 30 k-points): from 9 s (bands at 67 k-points) to 37 s (bands at 320 k-points) on 16 vCPUs, summing to 1.7 min.", "r²SCAN+rVV10 single point with band energies (10 atoms, 30 k-points, bands at 1 k-point): 7 s on 4 vCPUs (Intel Xeon).", "BoltzTraP2, band interpolation and Boltzmann transport (10 atoms, 6 bands, 623 irreducible k-points): 13 s on 4 vCPUs (AMD EPYC).", "Together these used 28 vCPU-minutes."]}}